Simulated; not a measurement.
{"formula": "CeCuIn", "space_group": "P-62m", "property": "relaxed structure and formation energy", "method": {"name": "r²SCAN", "program": "dft", "known_error": "On alloys and other crystals with few anions or none in our tests, it missed measured formation enthalpies by 0.05 eV per atom and volumes by 1.5% on average."}, "notes": ["A learned potential took the relaxation's first steps, and DFT finished it. No distortion of lower symmetry was looked for, except any that an order of spins or orbitals brings, so the crystal may be unstable against one.", "The hull is built from a list of measured and predicted phases of these elements, in the same method. Most of those were relaxed by a learned potential and then loosely by DFT, which in a few left the potential's cell as it was.", "In our tests the cohesive energies of 22 transition metals missed by 0.4 eV per atom on average, and a compound carries its elements' errors in proportion.", "The states at the Fermi level are averaged over about 0.1 eV.", "A label such as Cu1 counts that element's sites, in the structure's order.", "The formation energy is relative to fcc Ce, fcc Cu and tetragonal In.", "r²SCAN leaves the 4f electron of trivalent Ce at the Fermi level, which can make an insulator a metal. A partly filled 4f shell has several states in r²SCAN, and a calculation can end in one that is up to 0.1 eV per atom above the lowest.", "r²SCAN can give a metal moments that are too large, or that the real one lacks, and can choose the wrong order.", "The moment on Ce is the spin alone, without the orbital moment, which opposes the spin and is usually larger."], "caution": "Some of these results are doubtful; see the notes after them.", "structure": {"cell": {"a": 7.394, "c": 4.305}, "sites": [["Ce", "3f", 0.418, 0, 0], ["Cu", "1a", 0, 0, 0], ["Cu", "2d", "1/3", "2/3", 0.5], ["In", "3g", 0.7561, 0, 0.5]], "relaxed_in": "r²SCAN", "before_relaxation": {"source": "a calculated one from the Materials Project", "space_group": "P-62m", "cell": {"a": 7.511, "c": 4.187}, "sites": [["Ce", "3f", 0.4191, 0, 0], ["Cu", "1a", 0, 0, 0], ["Cu", "2d", "1/3", "2/3", 0.5], ["In", "3g", 0.7571, 0, 0.5]]}}, "values": {"formation_energy_eV_per_atom": -0.404, "energy_above_hull_meV_per_atom": 0, "cohesive_energy_eV_per_atom": 3.83, "band_gap_eV": 0.0, "states_at_fermi_level_per_eV_per_atom": 0.74, "unenhanced_sommerfeld_coefficient_mJ_per_K2_per_mol_of_atoms": 1.74, "density_g_per_cm3": 7.78, "volume_Å3_per_atom": 22.65, "magnetic_order": "antiferromagnetic", "kind_of_order_is_decided_in_this_method": true, "net_moment_μB_per_formula_unit": 0.0, "dimensions_of_bonding": 3, "is_polar": false, "nearest_neighbours_Å": {"Cu–In": 2.81, "Ce–Cu": 3.09}, "neighbours": {"Ce": "5 Cu at 3.09 Å, 6 In (2 at 3.30 and 4 at 3.44 Å) and 4 Ce at 3.84 Å", "Cu1": "6 In at 2.81 Å and 3 Ce at 3.09 Å", "Cu2": "3 In at 2.85 Å and 6 Ce at 3.09 Å", "In": "4 Cu (2 at 2.81 and 2 at 2.85 Å), 2 In at 3.12 Å and 6 Ce (2 at 3.30 and 4 at 3.44 Å)"}, "lowest_mixture_of_other_formulas": [{"formula": "CeIn", "space_group": "Cmmm", "share_of_atoms": 0.533, "formation_energy_eV_per_atom": -0.544, "structure_is_by_analogy": true}, {"formula": "CeCu5In", "space_group": "Pnma", "share_of_atoms": 0.467, "formation_energy_eV_per_atom": -0.22, "structure_is_from": "the Materials Project"}], "energy_above_that_mixture_meV_per_atom": -11}, "notes_on_the_results": {"notes": ["Learned potentials relaxed some other structures of this formula and put them higher, and DFT didn't calculate them, so one may still be lower. The nearest are in space groups P-6m2 and P6_3/mmc, and are estimated to lie about 45 and 65 meV per atom higher.", "The relaxed crystal is itself among the listed phases, one from the Materials Project, and the Materials Project or the COD lists a sample in its space group.", "In its magnetic order, a distortion shifts atoms by up to 0.03 Å, which is averaged out in the structure that is given."]}, "run_times": {"relaxation_and_ground_state": ["r²SCAN single point, 9 runs (9 atoms): from 58 s (54 k-points, spin-polarised) to 5.2 min (588 k-points, spin-polarised) on 4 vCPUs (AMD EPYC), summing to 23 min.", "r²SCAN single point, 7 runs (18 atoms, spin-polarised, light settings): from 85 s (135 k-points) to 6.3 min (162 k-points) on 16 vCPUs (AMD EPYC), summing to 20 min.", "r²SCAN single point (18 atoms, 288 k-points, spin-polarised): 35 min on 32 vCPUs (AMD EPYC).", "r²SCAN relaxation, 2 runs (spin-polarised): 2.4 min (9 atoms, 225 k-points, 8 steps) and 36 min (18 atoms, 288 k-points, 7 steps) on 16 vCPUs (AMD EPYC).", "r²SCAN relaxation (18 atoms, 135 k-points, spin-polarised, 6 steps): 21 min on 32 vCPUs (AMD EPYC).", "r²SCAN relaxation, with its SCF unconverged (18 atoms, 135 k-points, spin-polarised): 6.4 min on 16 vCPUs (AMD EPYC).", "r²SCAN single point with band energies (18 atoms, 288 k-points, bands at 179 k-points, spin-polarised): 18 min on 32 vCPUs (AMD EPYC).", "Together these used 59 vCPU-hours."]}}